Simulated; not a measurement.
{"material": "amorphous P₀.₈Hf₀.₂O₁.₇₅N₀.₄₄ on GaN", "family": "amorphous insulators on GaN and silicon carbide", "design": {"channel": "GaN", "host": "P", "guest": "Hf", "share": 0.2, "nitrogen": 0.2}, "what": "one periodic stack of amorphous P₀.₈Hf₀.₂O₁.₇₅N₀.₄₄ and GaN(0001), with two interfaces", "formula": "Ga120Hf7H18N137O70P29", "method": "Quenched from the melt with the learned potential PET-MAD, and partly relaxed in r²SCAN with the channel's inner planes held. The barriers use this stack's line-up, HSE06 edges for the channel, and dielectric-dependent PBE0 edges for the vibrating glass. The channel is two mirrored halves, whose backs are capped with hydrogen and face each other across a gap.", "check_against_measurements": {"summary": "Barriers for holes were compared with 18 photoemission values from three groups, mostly of simple oxides on GaN. A change of insulator within one group's values was 0.63 eV off, against 1.03 eV for predicting no change, but among the metal oxides alone it was hardly better than predicting no change. Barriers for electrons failed the same check (1.6 eV off, no better than no change), and oxynitrides, the interface's own dipole and the other properties are unchecked.", "properties": {"barrier for holes": {"bar": "missed, with an error in a change of 0.63 eV, where 0.5 was allowed and predicting no change gives 1.03", "least_change_taken_as_resolved": "0.65 eV"}}, "failed": {"barrier for electrons": "an error in a change of 1.63 eV, against a bar of 0.50 and 1.60 for predicting no change"}}, "known_limit": "Against 12 measured cases on GaN and SiC, ten of this method's conduction edges were within about 0.8 eV, as often high as low. MgO's was about 3 eV too low, and that of an oxide of Al and Ti 1.5 eV too high. So a change in the barrier for electrons between insulators was no better than predicting none.", "caveats": ["By our own rule, a cell is partly crystallised if its cations' strongest Bragg peak is over half a perfect crystal's. Glassy ones have 0.15 to 0.4 of it, and some lie between.", "The hybrid's gaps of these glasses can miss those of real films by about 2 eV either way. Silica's is 9.9 eV against a measured 8.9 (Afanas'ev and Stesmans, 2000), and MgO's barriers on GaN are 2.3 eV for holes and 0.1 for electrons, against a measured 1.2 and 2.8 (Supardan and colleagues, 2019)."], "quench_ps": 13.8, "partly_crystallised": false, "strongest_bragg_peak_of_the_cations": 0.219, "barriers_ev": {"electrons": null, "holes": null}, "r2scan_gap_at_one_k_point_ev": 0.21, "largest_force_left_ev_angstrom": 0.102, "structure_from_learned_potential": {"lattice_angstrom": [[9.567, 5.524, 0.0], [-9.567, 5.524, 0.0], [0.0, 0.0, 48.724]], "sites_fractional": [["Ga", 0.9954, 0.4973, 0.5748], ["Ga", 0.1621, 0.8391, 0.574], ["Ga", 0.9996, 0.0061, 0.5745], ["Ga", 0.1682, 0.3393, 0.5758], ["Ga", 0.3296, 0.6782, 0.5763], ["Ga", 0.3395, 0.1695, 0.5774], ["Ga", 0.5052, 0.5013, 0.5777], ["Ga", 0.6699, 0.8415, 0.578], ["Ga", 0.5022, 0.0003, 0.5771], ["Ga", 0.67, 0.3368, 0.5735], ["Ga", 0.8375, 0.6776, 0.5757], ["Ga", 0.8365, 0.1678, 0.5745], ["N", 0.1586, 0.6668, 0.5625], ["N", 0.337, 0.0032, 0.5633], ["N", 0.1734, 0.1735, 0.5644], ["N", 0.3379, 0.509, 0.5658], ["N", 0.5002, 0.8352, 0.563], ["N", 0.5017, 0.3361, 0.5621], ["N", 0.6659, 0.6704, 0.5644], ["N", 0.8342, 0.0035, 0.5608], ["N", 0.6676, 0.1673, 0.5634], ["N", 0.8341, 0.5068, 0.5629], ["N", 0.9975, 0.8392, 0.56], ["N", 0.0024, 0.3361, 0.5613], ["Ga", 0.1655, 0.6665, 0.5223], ["Ga", 0.3344, 0.0009, 0.5229], ["Ga", 0.1677, 0.1672, 0.5231], ["Ga", 0.3347, 0.5017, 0.5235], ["Ga", 0.5009, 0.8338, 0.523], ["Ga", 0.4995, 0.3337, 0.5224], ["Ga", 0.6666, 0.6677, 0.5235], ["Ga", 0.8332, 0.9998, 0.5219], ["Ga", 0.6665, 0.1657, 0.5226], ["Ga", 0.834, 0.5017, 0.5224], ["Ga", 0.9993, 0.8339, 0.5214], ["Ga", 0.0001, 0.3332, 0.5219], ["N", 0.0, 0.5, 0.5094], ["N", 0.1667, 0.8333, 0.5094], ["N", 0.0, 0.0, 0.5094], ["N", 0.1667, 0.3333, 0.5094], ["N", 0.3333, 0.6667, 0.5094], ["N", 0.3333, 0.1667, 0.5094], ["N", 0.5, 0.5, 0.5094], ["N", 0.6667, 0.8333, 0.5094], ["N", 0.5, 0.0, 0.5094], ["N", 0.6667, 0.3333, 0.5094], ["N", 0.8333, 0.6667, 0.5094], ["N", 0.8333, 0.1667, 0.5094], ["Ga", 0.0, 0.5, 0.4692], ["Ga", 0.1667, 0.8333, 0.4692], ["Ga", 0.0, 0.0, 0.4692], ["Ga", 0.1667, 0.3333, 0.4692], ["Ga", 0.3333, 0.6667, 0.4692], ["Ga", 0.3333, 0.1667, 0.4692], ["Ga", 0.5, 0.5, 0.4692], ["Ga", 0.6667, 0.8333, 0.4692], ["Ga", 0.5, 0.0, 0.4692], ["Ga", 0.6667, 0.3333, 0.4692], ["Ga", 0.8333, 0.6667, 0.4692], ["Ga", 0.8333, 0.1667, 0.4692], ["N", 0.1667, 0.6667, 0.4561], ["N", 0.3333, 1.0, 0.4561], ["N", 0.1667, 0.1667, 0.4561], ["N", 0.3333, 0.5, 0.4561], ["N", 0.5, 0.8333, 0.4561], ["N", 0.5, 0.3333, 0.4561], ["N", 0.6667, 0.6667, 0.4561], ["N", 0.8333, 1.0, 0.4561], ["N", 0.6667, 0.1667, 0.4561], ["N", 0.8333, 0.5, 0.4561], ["N", 0.0, 0.8333, 0.4561], ["N", 1.0, 0.3333, 0.4561], ["Ga", 0.1667, 0.6667, 0.4159], ["Ga", 0.3333, 1.0, 0.4159], ["Ga", 0.1667, 0.1667, 0.4159], ["Ga", 0.3333, 0.5, 0.4159], ["Ga", 0.5, 0.8333, 0.4159], ["Ga", 0.5, 0.3333, 0.4159], ["Ga", 0.6667, 0.6667, 0.4159], ["Ga", 0.8333, 1.0, 0.4159], ["Ga", 0.6667, 0.1667, 0.4159], ["Ga", 0.8333, 0.5, 0.4159], ["Ga", 0.0, 0.8333, 0.4159], ["Ga", 1.0, 0.3333, 0.4159], ["N", 0.0, 0.5, 0.4028], ["N", 0.1667, 0.8333, 0.4028], ["N", 0.0, 0.0, 0.4028], ["N", 0.1667, 0.3333, 0.4028], ["N", 0.3333, 0.6667, 0.4028], ["N", 0.3333, 0.1667, 0.4028], ["N", 0.5, 0.5, 0.4028], ["N", 0.6667, 0.8333, 0.4028], ["N", 0.5, 0.0, 0.4028], ["N", 0.6667, 0.3333, 0.4028], ["N", 0.8333, 0.6667, 0.4028], ["N", 0.8333, 0.1667, 0.4028], ["Ga", 0.0, 0.5, 0.3626], ["Ga", 0.1667, 0.8333, 0.3626], ["Ga", 0.0, 0.0, 0.3626], ["Ga", 0.1667, 0.3333, 0.3626], ["Ga", 0.3333, 0.6667, 0.3626], ["Ga", 0.3333, 0.1667, 0.3626], ["Ga", 0.5, 0.5, 0.3626], ["Ga", 0.6667, 0.8333, 0.3626], ["Ga", 0.5, 0.0, 0.3626], ["Ga", 0.6667, 0.3333, 0.3626], ["Ga", 0.8333, 0.6667, 0.3626], ["Ga", 0.8333, 0.1667, 0.3626], ["N", 0.1667, 0.6667, 0.3495], ["N", 0.3333, 1.0, 0.3495], ["N", 0.1667, 0.1667, 0.3495], ["N", 0.3333, 0.5, 0.3495], ["N", 0.5, 0.8333, 0.3495], ["N", 0.5, 0.3333, 0.3495], ["N", 0.6667, 0.6667, 0.3495], ["N", 0.8333, 1.0, 0.3495], ["N", 0.6667, 0.1667, 0.3495], ["N", 0.8333, 0.5, 0.3495], ["N", 0.0, 0.8333, 0.3495], ["N", 1.0, 0.3333, 0.3495], ["H", 0.3333, 1.0, 0.3286], ["H", 0.1667, 0.1667, 0.3286], ["H", 0.3333, 0.5, 0.3286], ["H", 0.5, 0.8333, 0.3286], ["H", 0.6667, 0.6667, 0.3286], ["H", 0.6667, 0.1667, 0.3286], ["H", 0.8333, 0.5, 0.3286], ["H", 0.0, 0.8333, 0.3286], ["H", 1.0, 0.3333, 0.3286], ["Ga", 0.9947, 0.4968, 0.0004], ["Ga", 0.1634, 0.8312, 0.0022], ["Ga", 0.9919, 0.9957, 0.0011], ["Ga", 0.1582, 0.3308, 0.9999], ["Ga", 0.3345, 0.672, 0.9991], ["Ga", 0.3246, 0.158, 0.9983], ["Ga", 0.4982, 0.4996, 0.006], ["Ga", 0.6622, 0.8335, 0.0008], ["Ga", 0.4948, 0.9975, 0.0018], ["Ga", 0.6624, 0.3291, 0.0016], ["Ga", 0.8357, 0.661, 0.9995], ["Ga", 0.829, 0.1662, 0.0022], ["N", 0.1636, 0.6627, 0.0125], ["N", 0.3276, 0.9963, 0.0145], ["N", 0.1626, 0.1653, 0.0123], ["N", 0.3296, 0.4996, 0.0114], ["N", 0.4966, 0.8302, 0.0152], ["N", 0.4928, 0.3301, 0.013], ["N", 0.6689, 0.666, 0.0118], ["N", 0.8277, 0.9984, 0.0138], ["N", 0.6619, 0.1643, 0.0142], ["N", 0.8286, 0.495, 0.014], ["N", 0.9951, 0.8303, 0.0135], ["N", 0.9969, 0.3331, 0.0148], ["Ga", 0.1665, 0.666, 0.0531], ["Ga", 0.333, 0.9998, 0.0539], ["Ga", 0.1668, 0.1667, 0.053], ["Ga", 0.3313, 0.5004, 0.0535], ["Ga", 0.4995, 0.833, 0.054], ["Ga", 0.4989, 0.3312, 0.0538], ["Ga", 0.669, 0.6683, 0.0536], ["Ga", 0.8326, 0.0, 0.0538], ["Ga", 0.6661, 0.166, 0.0539], ["Ga", 0.8332, 0.4994, 0.0537], ["Ga", 0.9995, 0.8329, 0.0536], ["Ga", 0.9996, 0.3337, 0.054], ["N", 0.0, 0.5, 0.0664], ["N", 0.1667, 0.8333, 0.0664], ["N", 0.0, 0.0, 0.0664], ["N", 0.1667, 0.3333, 0.0664], ["N", 0.3333, 0.6667, 0.0664], ["N", 0.3333, 0.1667, 0.0664], ["N", 0.5, 0.5, 0.0664], ["N", 0.6667, 0.8333, 0.0664], ["N", 0.5, 0.0, 0.0664], ["N", 0.6667, 0.3333, 0.0664], ["N", 0.8333, 0.6667, 0.0664], ["N", 0.8333, 0.1667, 0.0664], ["Ga", 0.0, 0.5, 0.1066], ["Ga", 0.1667, 0.8333, 0.1066], ["Ga", 0.0, 0.0, 0.1066], ["Ga", 0.1667, 0.3333, 0.1066], ["Ga", 0.3333, 0.6667, 0.1066], ["Ga", 0.3333, 0.1667, 0.1066], ["Ga", 0.5, 0.5, 0.1066], ["Ga", 0.6667, 0.8333, 0.1066], ["Ga", 0.5, 0.0, 0.1066], ["Ga", 0.6667, 0.3333, 0.1066], ["Ga", 0.8333, 0.6667, 0.1066], ["Ga", 0.8333, 0.1667, 0.1066], ["N", 0.1667, 0.6667, 0.1197], ["N", 0.3333, 1.0, 0.1197], ["N", 0.1667, 0.1667, 0.1197], ["N", 0.3333, 0.5, 0.1197], ["N", 0.5, 0.8333, 0.1197], ["N", 0.5, 0.3333, 0.1197], ["N", 0.6667, 0.6667, 0.1197], ["N", 0.8333, 1.0, 0.1197], ["N", 0.6667, 0.1667, 0.1197], ["N", 0.8333, 0.5, 0.1197], ["N", 0.0, 0.8333, 0.1197], ["N", 1.0, 0.3333, 0.1197], ["Ga", 0.1667, 0.6667, 0.1599], ["Ga", 0.3333, 1.0, 0.1599], ["Ga", 0.1667, 0.1667, 0.1599], ["Ga", 0.3333, 0.5, 0.1599], ["Ga", 0.5, 0.8333, 0.1599], ["Ga", 0.5, 0.3333, 0.1599], ["Ga", 0.6667, 0.6667, 0.1599], ["Ga", 0.8333, 1.0, 0.1599], ["Ga", 0.6667, 0.1667, 0.1599], ["Ga", 0.8333, 0.5, 0.1599], ["Ga", 0.0, 0.8333, 0.1599], ["Ga", 1.0, 0.3333, 0.1599], ["N", 0.0, 0.5, 0.173], ["N", 0.1667, 0.8333, 0.173], ["N", 0.0, 0.0, 0.173], ["N", 0.1667, 0.3333, 0.173], ["N", 0.3333, 0.6667, 0.173], ["N", 0.3333, 0.1667, 0.173], ["N", 0.5, 0.5, 0.173], ["N", 0.6667, 0.8333, 0.173], ["N", 0.5, 0.0, 0.173], ["N", 0.6667, 0.3333, 0.173], ["N", 0.8333, 0.6667, 0.173], ["N", 0.8333, 0.1667, 0.173], ["Ga", 0.0, 0.5, 0.2132], ["Ga", 0.1667, 0.8333, 0.2132], ["Ga", 0.0, 0.0, 0.2132], ["Ga", 0.1667, 0.3333, 0.2132], ["Ga", 0.3333, 0.6667, 0.2132], ["Ga", 0.3333, 0.1667, 0.2132], ["Ga", 0.5, 0.5, 0.2132], ["Ga", 0.6667, 0.8333, 0.2132], ["Ga", 0.5, 0.0, 0.2132], ["Ga", 0.6667, 0.3333, 0.2132], ["Ga", 0.8333, 0.6667, 0.2132], ["Ga", 0.8333, 0.1667, 0.2132], ["N", 0.1667, 0.6667, 0.2264], ["N", 0.3333, 1.0, 0.2264], ["N", 0.1667, 0.1667, 0.2264], ["N", 0.3333, 0.5, 0.2264], ["N", 0.5, 0.8333, 0.2264], ["N", 0.5, 0.3333, 0.2264], ["N", 0.6667, 0.6667, 0.2264], ["N", 0.8333, 1.0, 0.2264], ["N", 0.6667, 0.1667, 0.2264], ["N", 0.8333, 0.5, 0.2264], ["N", 0.0, 0.8333, 0.2264], ["N", 1.0, 0.3333, 0.2264], ["H", 0.3333, 1.0, 0.2473], ["H", 0.1667, 0.1667, 0.2473], ["H", 0.3333, 0.5, 0.2473], ["H", 0.5, 0.8333, 0.2473], ["H", 0.6667, 0.6667, 0.2473], ["H", 0.6667, 0.1667, 0.2473], ["H", 0.8333, 0.5, 0.2473], ["H", 0.0, 0.8333, 0.2473], ["H", 1.0, 0.3333, 0.2473], ["O", 0.3332, 0.3683, 0.8425], ["O", 0.9547, 0.4318, 0.6123], ["P", 0.6028, 0.7144, 0.795], ["O", 0.5173, 0.9882, 0.7749], ["N", 0.6167, 0.6499, 0.6758], ["P", 0.2343, 0.5286, 0.7741], ["P", 0.6573, 0.499, 0.8122], ["O", 0.7255, 0.8213, 0.9007], ["O", 0.3503, 0.1079, 0.6922], ["O", 0.2978, 0.5177, 0.8058], ["P", 0.9342, 0.166, 0.9035], ["N", 0.8749, 0.1724, 0.6136], ["O", 0.3254, 0.8498, 0.8113], ["O", 0.6582, 0.3217, 0.9635], ["P", 0.0007, 0.327, 0.6243], ["P", 0.4649, 0.2718, 0.9036], ["Hf", 0.3993, 0.2199, 0.851], ["P", 0.5795, 0.7526, 0.6925], ["O", 0.8692, 0.6356, 0.9631], ["O", 0.0215, 0.8701, 0.6533], ["O", 0.4888, 0.9857, 0.6158], ["O", 0.0681, 0.9174, 0.9263], ["O", 0.9754, 0.4903, 0.8245], ["O", 0.3153, 0.185, 0.892], ["O", 0.7002, 0.1462, 0.6669], ["O", 0.5658, 0.0452, 0.8211], ["P", 0.5298, 0.3341, 0.6254], ["N", 0.9772, 0.3367, 0.6563], ["P", 0.1472, 0.8353, 0.9341], ["O", 0.1061, 0.3983, 0.7049], ["O", 0.2863, 0.8512, 0.862], ["N", 0.0752, 0.7665, 0.8292], ["O", 0.2817, 0.9102, 0.646], ["O", 0.6643, 0.752, 0.7196], ["P", 0.2601, 0.1699, 0.7022], ["N", 0.9705, 0.9954, 0.6144], ["O", 0.6282, 0.8147, 0.9635], ["O", 0.8075, 0.4701, 0.9206], ["O", 0.1458, 0.3622, 0.614], ["O", 0.8464, 0.0278, 0.6569], ["O", 0.7788, 0.0694, 0.9115], ["P", 0.3154, 0.7185, 0.6811], ["O", 0.7513, 0.811, 0.7988], ["P", 0.3783, 0.4444, 0.8154], ["P", 0.3682, 0.8622, 0.6305], ["P", 0.5125, 0.8429, 0.9523], ["N", 0.5496, 0.5679, 0.8185], ["O", 0.8433, 0.1151, 0.7051], ["N", 0.5192, 0.1685, 0.9178], ["O", 0.2794, 0.676, 0.7698], ["P", 0.6576, 0.6101, 0.705], ["O", 0.8606, 0.2002, 0.9648], ["O", 0.4954, 0.1274, 0.8654], ["O", 0.1144, 0.0354, 0.7012], ["P", 0.764, 0.0633, 0.6799], ["O", 0.5216, 0.4952, 0.7202], ["O", 0.9792, 0.1973, 0.8754], ["O", 0.8814, 0.7229, 0.6127], ["O", 0.9603, 0.5904, 0.7854], ["P", 0.9058, 0.5546, 0.9418], ["O", 0.6664, 0.3369, 0.6124], ["N", 0.0718, 0.421, 0.7793], ["O", 0.1357, 0.9064, 0.6072], ["O", 0.656, 0.475, 0.7815], ["P", 0.4853, 0.9158, 0.8026], ["O", 0.5682, 0.3277, 0.6551], ["Hf", 0.4578, 0.3764, 0.757], ["P", 0.9543, 0.6265, 0.818], ["O", 0.1227, 0.3566, 0.9633], ["N", 0.689, 0.8912, 0.6145], ["N", 0.1737, 0.5935, 0.6707], ["O", 0.9418, 0.9623, 0.9641], ["O", 0.4165, 0.1377, 0.9683], ["N", 0.8021, 0.5889, 0.8267], ["O", 0.2691, 0.2862, 0.6819], ["P", 0.2339, 0.8733, 0.8342], ["O", 0.2679, 0.0275, 0.8324], ["O", 0.5305, 0.6344, 0.7698], ["O", 0.3595, 0.3359, 0.7938], ["N", 0.5251, 0.8697, 0.9202], ["O", 0.3966, 0.2043, 0.6148], ["O", 0.1927, 0.1363, 0.957], ["P", 0.0604, 0.0369, 0.9431], ["O", 0.6008, 0.941, 0.8746], ["N", 0.7726, 0.5725, 0.7102], ["O", 0.2887, 0.7426, 0.6098], ["O", 0.5442, 0.3759, 0.8815], ["Hf", 0.4432, 0.9713, 0.8895], ["N", 0.4104, 0.6704, 0.6985], ["P", 0.9603, 0.4463, 0.7922], ["O", 0.0239, 0.721, 0.6951], ["Hf", 0.3003, 0.4315, 0.7104], ["O", 0.1719, 0.8501, 0.9648], ["O", 0.8131, 0.3197, 0.7882], ["O", 0.0448, 0.6801, 0.9268], ["Hf", 0.6064, 0.1995, 0.7908], ["O", 0.575, 0.337, 0.8233], ["O", 0.531, 0.9781, 0.9659], ["P", 0.9816, 0.3337, 0.9524], ["P", 0.8325, 0.0092, 0.6241], ["O", 0.5293, 0.4665, 0.6153], ["O", 0.6278, 0.9067, 0.6848], ["O", 0.4978, 0.2235, 0.7636], ["P", 0.8894, 0.5855, 0.6892], ["O", 0.3689, 0.7173, 0.9618], ["N", 0.9727, 0.4726, 0.9606], ["O", 0.2761, 0.8885, 0.9177], ["O", 0.4128, 0.7918, 0.6539], ["Hf", 0.7766, 0.3511, 0.6531], ["P", 0.5229, 0.235, 0.9473], ["P", 0.0493, 0.4499, 0.6814], ["O", 0.8344, 0.5576, 0.6589], ["Hf", 0.1786, 0.9104, 0.681], ["O", 0.975, 0.3086, 0.9207], ["P", 0.6596, 0.907, 0.9002], ["P", 0.9992, 0.8673, 0.6227], ["N", 0.9061, 0.4457, 0.6918], ["O", 0.3016, 0.8312, 0.6963], ["O", 0.2857, 0.4581, 0.7532], ["O", 0.5179, 0.796, 0.8073], ["O", 0.4736, 0.3401, 0.9342], ["O", 0.0185, 0.1074, 0.9204], ["N", 0.298, 0.2557, 0.7305]]}, "structure_after_r2scan": {"lattice_angstrom": [[9.567, 5.524, 0.0], [-9.567, 5.524, 0.0], [0.0, 0.0, 48.724]], "sites_fractional": [["Ga", 0.9957, 0.495, 0.5753], ["Ga", 0.1633, 0.8369, 0.5741], ["Ga", 0.9998, 0.0029, 0.5751], ["Ga", 0.1683, 0.3371, 0.5757], ["Ga", 0.3308, 0.6749, 0.5758], ["Ga", 0.3398, 0.167, 0.5776], ["Ga", 0.5063, 0.4986, 0.5777], ["Ga", 0.6707, 0.8397, 0.5779], ["Ga", 0.5024, 0.9973, 0.5769], ["Ga", 0.6704, 0.3341, 0.5735], ["Ga", 0.8391, 0.6755, 0.576], ["Ga", 0.8372, 0.165, 0.5748], ["N", 0.1589, 0.6646, 0.5624], ["N", 0.3377, 0.0013, 0.5631], ["N", 0.1734, 0.1711, 0.5644], ["N", 0.3387, 0.5061, 0.5654], ["N", 0.501, 0.8331, 0.5626], ["N", 0.502, 0.3336, 0.5619], ["N", 0.6674, 0.6682, 0.5644], ["N", 0.8358, 0.0019, 0.5607], ["N", 0.6684, 0.1649, 0.5633], ["N", 0.8349, 0.5047, 0.563], ["N", 0.9985, 0.8375, 0.56], ["N", 0.0023, 0.3343, 0.5612], ["Ga", 0.1652, 0.6662, 0.5225], ["Ga", 0.3346, 0.0009, 0.523], ["Ga", 0.1676, 0.1668, 0.5234], ["Ga", 0.3348, 0.5013, 0.5236], ["Ga", 0.501, 0.8338, 0.523], ["Ga", 0.4996, 0.3334, 0.5225], ["Ga", 0.6669, 0.6675, 0.5238], ["Ga", 0.8335, 0.9997, 0.522], ["Ga", 0.6666, 0.1653, 0.5228], ["Ga", 0.8342, 0.5018, 0.5227], ["Ga", 0.9992, 0.8338, 0.5216], ["Ga", 0.0001, 0.3331, 0.522], ["N", 0.0, 0.5, 0.5094], ["N", 0.1667, 0.8333, 0.5094], ["N", 0.0, 0.0, 0.5094], ["N", 0.1667, 0.3333, 0.5094], ["N", 0.3333, 0.6667, 0.5094], ["N", 0.3333, 0.1667, 0.5094], ["N", 0.5, 0.5, 0.5094], ["N", 0.6667, 0.8333, 0.5094], ["N", 0.5, 0.0, 0.5094], ["N", 0.6667, 0.3333, 0.5094], ["N", 0.8333, 0.6667, 0.5094], ["N", 0.8333, 0.1667, 0.5094], ["Ga", 0.0, 0.5, 0.4692], ["Ga", 0.1667, 0.8333, 0.4692], ["Ga", 0.0, 0.0, 0.4692], ["Ga", 0.1667, 0.3333, 0.4692], ["Ga", 0.3333, 0.6667, 0.4692], ["Ga", 0.3333, 0.1667, 0.4692], ["Ga", 0.5, 0.5, 0.4692], ["Ga", 0.6667, 0.8333, 0.4692], ["Ga", 0.5, 0.0, 0.4692], ["Ga", 0.6667, 0.3333, 0.4692], ["Ga", 0.8333, 0.6667, 0.4692], ["Ga", 0.8333, 0.1667, 0.4692], ["N", 0.1667, 0.6667, 0.4561], ["N", 0.3333, 1.0, 0.4561], ["N", 0.1667, 0.1667, 0.4561], ["N", 0.3333, 0.5, 0.4561], ["N", 0.5, 0.8333, 0.4561], ["N", 0.5, 0.3333, 0.4561], ["N", 0.6667, 0.6667, 0.4561], ["N", 0.8333, 1.0, 0.4561], ["N", 0.6667, 0.1667, 0.4561], ["N", 0.8333, 0.5, 0.4561], ["N", 0.0, 0.8333, 0.4561], ["N", 1.0, 0.3333, 0.4561], ["Ga", 0.1667, 0.6667, 0.4159], ["Ga", 0.3333, 1.0, 0.4159], ["Ga", 0.1667, 0.1667, 0.4159], ["Ga", 0.3333, 0.5, 0.4159], ["Ga", 0.5, 0.8333, 0.4159], ["Ga", 0.5, 0.3333, 0.4159], ["Ga", 0.6667, 0.6667, 0.4159], ["Ga", 0.8333, 1.0, 0.4159], ["Ga", 0.6667, 0.1667, 0.4159], ["Ga", 0.8333, 0.5, 0.4159], ["Ga", 0.0, 0.8333, 0.4159], ["Ga", 1.0, 0.3333, 0.4159], ["N", 0.0, 0.5, 0.4028], ["N", 0.1667, 0.8333, 0.4028], ["N", 0.0, 0.0, 0.4028], ["N", 0.1667, 0.3333, 0.4028], ["N", 0.3333, 0.6667, 0.4028], ["N", 0.3333, 0.1667, 0.4028], ["N", 0.5, 0.5, 0.4028], ["N", 0.6667, 0.8333, 0.4028], ["N", 0.5, 0.0, 0.4028], ["N", 0.6667, 0.3333, 0.4028], ["N", 0.8333, 0.6667, 0.4028], ["N", 0.8333, 0.1667, 0.4028], ["Ga", 0.0, 0.5, 0.3626], ["Ga", 0.1667, 0.8333, 0.3626], ["Ga", 0.0, 0.0, 0.3626], ["Ga", 0.1667, 0.3333, 0.3626], ["Ga", 0.3333, 0.6667, 0.3626], ["Ga", 0.3333, 0.1667, 0.3626], ["Ga", 0.5, 0.5, 0.3626], ["Ga", 0.6667, 0.8333, 0.3626], ["Ga", 0.5, 0.0, 0.3626], ["Ga", 0.6667, 0.3333, 0.3626], ["Ga", 0.8333, 0.6667, 0.3626], ["Ga", 0.8333, 0.1667, 0.3626], ["N", 0.1667, 0.6667, 0.3495], ["N", 0.3333, 1.0, 0.3495], ["N", 0.1667, 0.1667, 0.3495], ["N", 0.3333, 0.5, 0.3495], ["N", 0.5, 0.8333, 0.3495], ["N", 0.5, 0.3333, 0.3495], ["N", 0.6667, 0.6667, 0.3495], ["N", 0.8333, 1.0, 0.3495], ["N", 0.6667, 0.1667, 0.3495], ["N", 0.8333, 0.5, 0.3495], ["N", 0.0, 0.8333, 0.3495], ["N", 1.0, 0.3333, 0.3495], ["H", 0.3333, 1.0, 0.3286], ["H", 0.1667, 0.1667, 0.3286], ["H", 0.3333, 0.5, 0.3286], ["H", 0.5, 0.8333, 0.3286], ["H", 0.6667, 0.6667, 0.3286], ["H", 0.6667, 0.1667, 0.3286], ["H", 0.8333, 0.5, 0.3286], ["H", 0.0, 0.8333, 0.3286], ["H", 1.0, 0.3333, 0.3286], ["Ga", 0.9979, 0.4974, 0.9996], ["Ga", 0.1662, 0.8319, 0.0014], ["Ga", 0.9957, 0.9979, 0.001], ["Ga", 0.1614, 0.3319, 0.0003], ["Ga", 0.3378, 0.6737, 0.9985], ["Ga", 0.3264, 0.1567, 0.9955], ["Ga", 0.5005, 0.5003, 0.0054], ["Ga", 0.6642, 0.8326, 0.0014], ["Ga", 0.4975, 0.001, 0.9996], ["Ga", 0.665, 0.3297, 0.0009], ["Ga", 0.8392, 0.6614, 0.9988], ["Ga", 0.8315, 0.1674, 0.0016], ["N", 0.1663, 0.6637, 0.0122], ["N", 0.3298, 0.9977, 0.0137], ["N", 0.1657, 0.1666, 0.0124], ["N", 0.3324, 0.5015, 0.0117], ["N", 0.4987, 0.8324, 0.0149], ["N", 0.4944, 0.3302, 0.0122], ["N", 0.6723, 0.6654, 0.0122], ["N", 0.8308, 0.9994, 0.0135], ["N", 0.6645, 0.1648, 0.0138], ["N", 0.832, 0.4959, 0.0137], ["N", 0.9982, 0.8313, 0.013], ["N", 0.9991, 0.3342, 0.0148], ["Ga", 0.1668, 0.6661, 0.0528], ["Ga", 0.3336, 0.0003, 0.0531], ["Ga", 0.1675, 0.1668, 0.0527], ["Ga", 0.3316, 0.5007, 0.0533], ["Ga", 0.4993, 0.8336, 0.0537], ["Ga", 0.4985, 0.3307, 0.0532], ["Ga", 0.6693, 0.6679, 0.0535], ["Ga", 0.8331, 0.0005, 0.0535], ["Ga", 0.666, 0.1656, 0.0534], ["Ga", 0.8336, 0.4995, 0.0533], ["Ga", 1.0, 0.833, 0.0532], ["Ga", 0.9997, 0.3339, 0.0539], ["N", 0.0, 0.5, 0.0664], ["N", 0.1667, 0.8333, 0.0664], ["N", 0.0, 0.0, 0.0664], ["N", 0.1667, 0.3333, 0.0664], ["N", 0.3333, 0.6667, 0.0664], ["N", 0.3333, 0.1667, 0.0664], ["N", 0.5, 0.5, 0.0664], ["N", 0.6667, 0.8333, 0.0664], ["N", 0.5, 0.0, 0.0664], ["N", 0.6667, 0.3333, 0.0664], ["N", 0.8333, 0.6667, 0.0664], ["N", 0.8333, 0.1667, 0.0664], ["Ga", 0.0, 0.5, 0.1066], ["Ga", 0.1667, 0.8333, 0.1066], ["Ga", 0.0, 0.0, 0.1066], ["Ga", 0.1667, 0.3333, 0.1066], ["Ga", 0.3333, 0.6667, 0.1066], ["Ga", 0.3333, 0.1667, 0.1066], ["Ga", 0.5, 0.5, 0.1066], ["Ga", 0.6667, 0.8333, 0.1066], ["Ga", 0.5, 0.0, 0.1066], ["Ga", 0.6667, 0.3333, 0.1066], ["Ga", 0.8333, 0.6667, 0.1066], ["Ga", 0.8333, 0.1667, 0.1066], ["N", 0.1667, 0.6667, 0.1197], ["N", 0.3333, 1.0, 0.1197], ["N", 0.1667, 0.1667, 0.1197], ["N", 0.3333, 0.5, 0.1197], ["N", 0.5, 0.8333, 0.1197], ["N", 0.5, 0.3333, 0.1197], ["N", 0.6667, 0.6667, 0.1197], ["N", 0.8333, 1.0, 0.1197], ["N", 0.6667, 0.1667, 0.1197], ["N", 0.8333, 0.5, 0.1197], ["N", 0.0, 0.8333, 0.1197], ["N", 1.0, 0.3333, 0.1197], ["Ga", 0.1667, 0.6667, 0.1599], ["Ga", 0.3333, 1.0, 0.1599], ["Ga", 0.1667, 0.1667, 0.1599], ["Ga", 0.3333, 0.5, 0.1599], ["Ga", 0.5, 0.8333, 0.1599], ["Ga", 0.5, 0.3333, 0.1599], ["Ga", 0.6667, 0.6667, 0.1599], ["Ga", 0.8333, 1.0, 0.1599], ["Ga", 0.6667, 0.1667, 0.1599], ["Ga", 0.8333, 0.5, 0.1599], ["Ga", 0.0, 0.8333, 0.1599], ["Ga", 1.0, 0.3333, 0.1599], ["N", 0.0, 0.5, 0.173], ["N", 0.1667, 0.8333, 0.173], ["N", 0.0, 0.0, 0.173], ["N", 0.1667, 0.3333, 0.173], ["N", 0.3333, 0.6667, 0.173], ["N", 0.3333, 0.1667, 0.173], ["N", 0.5, 0.5, 0.173], ["N", 0.6667, 0.8333, 0.173], ["N", 0.5, 0.0, 0.173], ["N", 0.6667, 0.3333, 0.173], ["N", 0.8333, 0.6667, 0.173], ["N", 0.8333, 0.1667, 0.173], ["Ga", 0.0, 0.5, 0.2132], ["Ga", 0.1667, 0.8333, 0.2132], ["Ga", 0.0, 0.0, 0.2132], ["Ga", 0.1667, 0.3333, 0.2132], ["Ga", 0.3333, 0.6667, 0.2132], ["Ga", 0.3333, 0.1667, 0.2132], ["Ga", 0.5, 0.5, 0.2132], ["Ga", 0.6667, 0.8333, 0.2132], ["Ga", 0.5, 0.0, 0.2132], ["Ga", 0.6667, 0.3333, 0.2132], ["Ga", 0.8333, 0.6667, 0.2132], ["Ga", 0.8333, 0.1667, 0.2132], ["N", 0.1667, 0.6667, 0.2264], ["N", 0.3333, 1.0, 0.2264], ["N", 0.1667, 0.1667, 0.2264], ["N", 0.3333, 0.5, 0.2264], ["N", 0.5, 0.8333, 0.2264], ["N", 0.5, 0.3333, 0.2264], ["N", 0.6667, 0.6667, 0.2264], ["N", 0.8333, 1.0, 0.2264], ["N", 0.6667, 0.1667, 0.2264], ["N", 0.8333, 0.5, 0.2264], ["N", 0.0, 0.8333, 0.2264], ["N", 1.0, 0.3333, 0.2264], ["H", 0.3333, 1.0, 0.2473], ["H", 0.1667, 0.1667, 0.2473], ["H", 0.3333, 0.5, 0.2473], ["H", 0.5, 0.8333, 0.2473], ["H", 0.6667, 0.6667, 0.2473], ["H", 0.6667, 0.1667, 0.2473], ["H", 0.8333, 0.5, 0.2473], ["H", 0.0, 0.8333, 0.2473], ["H", 1.0, 0.3333, 0.2473], ["O", 0.3582, 0.3552, 0.842], ["O", 0.9549, 0.4269, 0.6124], ["P", 0.6263, 0.6977, 0.7937], ["O", 0.5423, 0.9748, 0.7732], ["N", 0.6433, 0.6607, 0.6758], ["P", 0.2562, 0.5154, 0.7742], ["P", 0.6838, 0.488, 0.8115], ["O", 0.7482, 0.8103, 0.9012], ["O", 0.3645, 0.1016, 0.6892], ["O", 0.3213, 0.5039, 0.8055], ["P", 0.9547, 0.1645, 0.9047], ["N", 0.8778, 0.1681, 0.6134], ["O", 0.35, 0.8365, 0.8098], ["O", 0.6799, 0.3315, 0.9631], ["P", 0.002, 0.3226, 0.6246], ["P", 0.4879, 0.2653, 0.9026], ["Hf", 0.4275, 0.2097, 0.8491], ["P", 0.5906, 0.7504, 0.6928], ["O", 0.8896, 0.6454, 0.963], ["O", 0.0295, 0.8666, 0.6535], ["O", 0.4899, 0.978, 0.6152], ["O", 0.0982, 0.9308, 0.9265], ["O", 0.9992, 0.478, 0.8245], ["O", 0.3405, 0.1731, 0.8908], ["O", 0.7027, 0.1425, 0.667], ["O", 0.5892, 0.0323, 0.8198], ["P", 0.534, 0.3317, 0.6253], ["N", 0.9825, 0.3308, 0.6564], ["P", 0.1717, 0.8411, 0.9336], ["O", 0.1204, 0.394, 0.7041], ["O", 0.3219, 0.8439, 0.8608], ["N", 0.1039, 0.7547, 0.8291], ["O", 0.2821, 0.8967, 0.6451], ["O", 0.6697, 0.7495, 0.7206], ["P", 0.2784, 0.1636, 0.7015], ["N", 0.9698, 0.9889, 0.6146], ["O", 0.6368, 0.8022, 0.9644], ["O", 0.8248, 0.4816, 0.9197], ["O", 0.1464, 0.3596, 0.6134], ["O", 0.8451, 0.0223, 0.6569], ["O", 0.8071, 0.0563, 0.915], ["P", 0.3238, 0.7085, 0.6803], ["O", 0.7754, 0.794, 0.7961], ["P", 0.4033, 0.4316, 0.8148], ["P", 0.3725, 0.8527, 0.6302], ["P", 0.5258, 0.8345, 0.9521], ["N", 0.5741, 0.555, 0.8176], ["O", 0.8482, 0.1128, 0.7052], ["N", 0.5464, 0.1667, 0.9178], ["O", 0.3039, 0.6623, 0.7687], ["P", 0.673, 0.6136, 0.7054], ["O", 0.8664, 0.2042, 0.9645], ["O", 0.5257, 0.1215, 0.865], ["O", 0.1318, 0.0296, 0.7017], ["P", 0.7651, 0.0592, 0.6805], ["O", 0.5348, 0.491, 0.7185], ["O", 0.9892, 0.1878, 0.876], ["O", 0.8897, 0.7193, 0.6127], ["O", 0.9879, 0.5824, 0.7857], ["P", 0.9226, 0.5632, 0.9411], ["O", 0.6688, 0.3339, 0.612], ["N", 0.0932, 0.4086, 0.7789], ["O", 0.1402, 0.9085, 0.6068], ["O", 0.6846, 0.4675, 0.7808], ["P", 0.5106, 0.9034, 0.8011], ["O", 0.5731, 0.3273, 0.6549], ["Hf", 0.4823, 0.3715, 0.7559], ["P", 0.9796, 0.6151, 0.8185], ["O", 0.1291, 0.3524, 0.9634], ["N", 0.6897, 0.889, 0.6141], ["N", 0.181, 0.5864, 0.6692], ["O", 0.9658, 0.9764, 0.9632], ["O", 0.4469, 0.1398, 0.9692], ["N", 0.8273, 0.5782, 0.8265], ["O", 0.2805, 0.2792, 0.6819], ["P", 0.263, 0.8618, 0.8333], ["O", 0.299, 0.0169, 0.8312], ["O", 0.5511, 0.614, 0.7689], ["O", 0.3854, 0.3236, 0.7932], ["N", 0.5453, 0.8583, 0.9201], ["O", 0.4006, 0.2022, 0.6146], ["O", 0.2228, 0.1395, 0.959], ["P", 0.09, 0.0482, 0.9437], ["O", 0.6373, 0.9433, 0.8757], ["N", 0.7876, 0.576, 0.7116], ["O", 0.292, 0.7344, 0.6092], ["O", 0.5684, 0.3696, 0.8808], ["Hf", 0.4722, 0.9667, 0.8885], ["N", 0.4198, 0.6582, 0.6965], ["P", 0.9845, 0.4366, 0.7922], ["O", 0.0377, 0.7146, 0.6953], ["Hf", 0.3134, 0.4233, 0.7107], ["O", 0.1982, 0.8538, 0.9642], ["O", 0.8361, 0.3126, 0.7876], ["O", 0.0623, 0.6881, 0.9261], ["Hf", 0.6311, 0.1863, 0.7886], ["O", 0.5994, 0.3241, 0.8222], ["O", 0.5478, 0.9722, 0.9652], ["P", 0.9906, 0.3351, 0.9521], ["P", 0.8326, 0.0043, 0.6245], ["O", 0.5321, 0.4632, 0.6149], ["O", 0.6304, 0.9031, 0.6853], ["O", 0.5253, 0.2179, 0.7624], ["P", 0.9, 0.582, 0.6904], ["O", 0.3787, 0.7127, 0.9612], ["N", 0.9872, 0.4777, 0.9597], ["O", 0.298, 0.8892, 0.9166], ["O", 0.4205, 0.7829, 0.6527], ["Hf", 0.7819, 0.3498, 0.6544], ["P", 0.5463, 0.2358, 0.9467], ["P", 0.0589, 0.4446, 0.6815], ["O", 0.8413, 0.5551, 0.6603], ["Hf", 0.1892, 0.9023, 0.6812], ["O", 0.985, 0.3078, 0.9206], ["P", 0.6852, 0.8984, 0.9014], ["P", 0.0045, 0.8648, 0.6233], ["N", 0.9157, 0.4414, 0.692], ["O", 0.3151, 0.824, 0.6953], ["O", 0.3048, 0.4421, 0.7533], ["O", 0.5431, 0.7833, 0.8052], ["O", 0.4898, 0.3327, 0.9332], ["O", 0.0633, 0.1325, 0.9216], ["N", 0.3243, 0.2494, 0.7295]]}, "definitions": "The barrier for holes is the channel's valence edge less the insulator's, and that for electrons is the insulator's conduction edge less the channel's. By our own rule, the glass's valence edge passes over one filled level for every 20 anions, which in oxides usually puts it 0.2 to 0.7 eV under the highest, and with nitrogen can put it further. Its conduction edge passes over up to as many empty levels that are spread over fewer than ten atoms.", "notes_on_the_results": {"why_null": "Most of this design's stacks have no gap, so charge can cross their interfaces and pin the line-up. The mean barriers are left null, as are those of each stack with no gap."}, "run_times": ["r²SCAN and HSE06 on the channel's crystal (4 atoms): 11 s on 16 vCPUs (Intel Xeon).", "melt, quench and vibrations of the glass with PET-MAD, 6 runs (111 atoms): 1,717 to 2,786 s each on 4 vCPUs (AMD EPYC).", "r²SCAN relaxation of the glass in the DFT code, 4 runs (111 atoms): 376 to 580 s each on 16 vCPUs (AMD EPYC).", "levels of the glass in the DFT code, once with HSE06 and twice with dielectric-dependent PBE0, 4 runs (111 atoms): 298 to 375 s each on 16 vCPUs (AMD EPYC, Intel Xeon).", "r²SCAN relaxation of the glass in the DFT code, with no result, 2 runs: 558 to 807 s each on 16 vCPUs (AMD EPYC).", "melt and quench of the insulator on the channel with PET-MAD, 10 runs (291 atoms): 1,017 to 2,329 s each on 16 vCPUs (AMD EPYC).", "r²SCAN relaxation of the stack in the DFT code, 10 runs (381 atoms): 634 to 2,368 s each on 16 vCPUs (Intel Xeon)."]}